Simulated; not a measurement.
{"formula": "AgFe(SeO4)2", "space_group": "C2/m", "property": "magnetocrystalline anisotropy and orbital moments", "method": {"name": "r²SCAN with spin–orbit coupling, in the projected form, by second variation", "program": "dft", "known_error": "On insulators with first-row d³ or high-spin d⁵ ions in our tests, it missed the measured anisotropy by up to 0.35 meV per magnetic atom. On eight of those in the DFT code, second variation missed by up to 0.13 meV, which was half of that crystal's measured value, and gave the wrong sign for one with a tiny anisotropy. r²SCAN has no unique form for spins that can tilt. On 60 random magnets with small cells, in the DFT code but with older PAW data and coarser k-meshes, the spin–orbit part in its multicollinear form, which we trust less, differed from the projected form's by a median of 21%, and had the other sign for 6. In the projected form, second variation came within 10% of self-consistent runs for 56 of the 58 of those that had both."}, "notes": ["These values belong to the calculated collinear order, which may well not be the real one, and another order would have others.", "In the calculated order, spins are opposed in half of the Fe–Fe pairs at 4.96 Å and in all at 5.48 Å. The real crystal's pattern can be another.", "The anisotropy is for 0 K, and includes the dipolar energy. We haven't tested the orbital moments against measurements.", "An element's sites are numbered as they come in the structure.", "The remaining notes are on the crystal's structure and ground state.", "In our tests on oxides, the gap in r²SCAN with a U missed measured ones by 0.5 eV on average, and was about as often too wide as too narrow.", "r²SCAN+U can choose the wrong magnetic order, or give one to a crystal that really has none."], "caution": "Some of these results are doubtful; see the notes after them.", "values": {"anisotropy_constant_MJ_per_m3": 0.17, "anisotropy_energy_meV_per_magnetic_atom": 0.18, "easy_axis": "[−0.75 −0.11 1]", "hard_axis": "[−0.26 1 −0.19]", "direction_is_clear_of_the_known_error": false, "orbital_moments_μB": {"spins along [−0.75 −0.11 1]": {"Ag": 0.004, "Fe": 0.019}, "spins along [0.98 0.92 1]": {"Ag": 0.002, "Fe": 0.017}}}, "structure": {"cell": {"a": 8.275, "b": 5.476, "c": 7.268, "beta": 88.72}, "sites": [["Ag", "2a", 0, 0, 0], ["Fe", "2c", 0, 0, 0.5], ["Se", "4i", 0.3614, 0, 0.2785], ["O", "4i", 0.2358, 0, 0.4581], ["O", "4i", 0.28, 0, 0.0791], ["O", "8j", 0.0206, 0.2546, 0.7022]], "relaxed_in": "r²SCAN+U (U = 2.5 eV on Fe)", "starting_structure": "a calculated one, made by putting other elements into a structure from the Materials Project or the Crystallography Open Database and relaxing it with the learned potential PET-OMat"}, "ground_state": {"method": "r²SCAN+U", "program": "dft", "energy_above_hull_meV_per_atom": 0, "magnetic_order": "antiferromagnetic"}, "notes_on_the_results": {"notes": ["Spin–orbit coupling is added to the collinear state by second variation. In r²SCAN the spin moments within atomic spheres are Fe ±3.92, O1 ±0.08, O3 ±0.07 μB. This calculation leaves out the U, so its moments and gap differ from the ground state's. Without spin–orbit coupling, and on a rough k-mesh, the gap is about 0.9 eV.", "The easiest direction comes out as [−0.75 −0.11 1]. Spins along [0.98 0.92 1] cost 0.177 meV per magnetic atom more, and along [−0.26 1 −0.19], the hardest, 0.244. The barrier between the first two is K = 0.172 MJ/m³. In our tests on insulators semilocal functionals have missed by as much as this K, so which direction is easiest is in some doubt. The order has less symmetry than the crystal, and this is for the domain whose spins are reversed by the shortest step along [1 −1 0] and kept by that along [110].", "In meV per magnetic atom, the energy along [0.98 0.92 1] less that along [−0.75 −0.11 1] is made of +0.184 from spin–orbit coupling in second variation and −0.007 from the dipolar fields between the atoms (without a sample's shape). Half the change in each element's spin–orbit energy is Ag +0.042, Fe +0.104, Se +0.024, O +0.012. That splits what two elements cause together equally between them, and would add up to the first part if second order were exact.", "Orbital moments are means over a site's atoms, projected on orthogonalised (Löwdin) atomic orbitals, in second variation, and positive where parallel to the atom's spin.", "The dipolar part is summed over the spin density of the run without spin–orbit coupling. It leaves out each atom's field on itself, taking an atom to be all the points that lie nearest to it. With touching spheres as the atoms, it would be −0.008 meV per magnetic atom, in place of −0.007.", "In its projected form, r²SCAN sees the spin density only along the direction that is being tested, so a tilt of the spins away from that direction has no exchange field.", "The finest k-mesh has 432 points, with a smearing of 0.05 eV. The directions are compared by their free energies at that smearing. The PAW data and the cutoff, of 594 eV, are the defaults of the DFT code."]}, "run_times": {"this_property": ["r²SCAN single point, 2 runs (24 atoms, spin-polarised): 17 s (32 k-points) and 18 s (54 k-points) on 8 vCPUs (Intel Xeon).", "NumPy and SciPy, dipolar sum over the spin density: 10 s on 8 vCPUs (Intel Xeon).", "r²SCAN single point with force-theorem magnetic anisotropy, continued from the converged state (24 atoms, 54 k-points, 432-point k-mesh for the non-self-consistent bands, spin-polarised): 5.0 min on 8 vCPUs (Intel Xeon).", "Together these used 46 vCPU-minutes."]}}